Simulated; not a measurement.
{"formula": "Ag2HgSiO4", "space_group": "Fmm2", "property": "second-order optical susceptibility", "method": {"name": "r²SCAN perturbation theory to third order, for the electrons at low frequency with the ions held", "program": "The DFT code, with our own scripts for the figures over directions", "known_error": "The error of these figures isn't known, since our tests against measurement counted no such run."}, "notes": ["The response has local fields but no excitons, and keeps r²SCAN's own gap, which is about 0.1 eV on its k-mesh, though a mesh can miss the band edges.", "The remaining notes are on the crystal's structure and ground state.", "r²SCAN puts Cu's and Ag's filled d levels too high, so such a compound's gap is typically 0.8 to 1.5 eV too narrow, and can close."], "caution": "Some of these results are doubtful; see the notes after them.", "structure": {"cell": {"a": 6.554, "b": 6.69, "c": 10.486}, "sites": [["Ag", "8b", 0.25, 0.25, 0], ["Hg", "4a", 0, 0, 0.2172], ["Si", "4a", 0, 0, 0.7628], ["O", "8c", 0, 0.1924, 0.6644], ["O", "8d", 0.2049, 0, 0.8502]], "relaxed_in": "r²SCAN", "starting_structure": "a calculated one from the Alexandria database"}, "values": {"powder_d_pm_per_V": null, "largest_d_with_pump_and_harmonic_polarised_alike_pm_per_V": null}, "ground_state": {"method": "r²SCAN", "program": "dft", "energy_above_hull_meV_per_atom": 81, "magnetic_order": "none"}, "notes_on_the_results": {"notes": ["This run failed a check, so its figures are only in these notes, as calculated, and aren't given as values. In r²SCAN the gap is only 0.09 eV, under our limit of 0.3 eV, below which a response of third order may be far off. In r²SCAN the least direct gap is only 0.40 eV, under our limit of 0.7 eV, below which a response of third order depends strongly on the gap, and may not be converged.", "d = χ⁽²⁾/2 in pm/V, with x, y and z along a, b and c: d₃₂ = +256, d₃₁ = −52.2, d₃₃ = +12.4, and symmetry gives the rest.", "Kurtz and Perry's root mean square over orientations, as for a powder, is 165 pm/V. With the pump and its harmonic polarised alike, d reaches 298 pm/V, at θ = 54° from z and φ = 90° from x.", "The electrons' refractive index at low frequency is 2.217 for light polarised along a, 2.409 along b and 2.204 along c. Miller's ratio, the powder's d over the cube of the mean susceptibility of 4.19, is 2.246 pm/V. The run bounds its own numerical error at 0.61 pm/V in an entry of d.", "A polar vibration, at 14i cm⁻¹, is too near zero to tell whether the crystal would distort.", "Spin–orbit coupling, which this response leaves out, closes the crystal's calculated gap, and if it closes the real one these values don't hold.", "The remaining notes are on the crystal's structure and ground state.", "Spin–orbit coupling takes the ground state's density of states at the Fermi level from 0.00 to 0.03 per eV per atom."]}, "run_times": {"this_property": ["r²SCAN DFPT Raman tensors and χ⁽²⁾ with their ground state (8 atoms, 5×5×5 k-mesh, 9×9×9 k-mesh for the density and further k-points of its own for the field's response): 5.2 min on 16 vCPUs (AMD EPYC)."]}}